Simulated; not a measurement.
{"formula": "Nb14RuIr", "space_group": "Cmmm", "property": "plasma frequency and Fermi velocity", "method": {"name": "r²SCAN", "program": "The DFT code and BoltzTraP2 26.3.1", "known_error": "In our tests on 28 metals, its plasma frequencies missed the measured ones by 13% in the median and were mostly too high, most of all in the magnets Fe and FeSn, at 1.7 and 2.6 times the measured."}, "notes": ["BoltzTraP2 interpolated the bands from 6636 irreducible k-points. The sums over the Fermi surface are at 300 K, without spin–orbit coupling. The plasma frequency is Drude's, unscreened. All electrons are taken to have one mean free path λ, which isn't calculated. Correlations that make electrons heavier are left out."], "structure": {"cell": {"a": 6.504, "b": 9.295, "c": 9.198}, "sites": [["Nb", "2a", 0, 0, 0], ["Nb", "2b", 0.5, 0, 0], ["Nb", "4e", 0.25, 0.25, 0], ["Nb", "4f", 0.25, 0.25, 0.5], ["Nb", "8n", 0, 0.2494, 0.2547], ["Nb", "8o", 0.2521, 0, 0.2588], ["Ru", "2c", 0.5, 0, 0.5], ["Ir", "2d", 0, 0, 0.5]], "relaxed_in": "r²SCAN", "starting_structure": "a calculated one from the Alexandria database"}, "values": {"plasma_frequency_eV": 5.94, "rms_fermi_velocity_1e5_m_per_s": 5.35, "resistivity_times_mean_free_path_1e-16_ohm_m2": 8.05, "lowest_plasma_frequency_eV": 5.04, "highest_plasma_frequency_eV": 6.98, "resistivity_times_mean_free_path_along_best_axis_1e-16_ohm_m2": 5.98, "resistivity_times_mean_free_path_along_worst_axis_1e-16_ohm_m2": 10.8}, "ground_state": {"method": "r²SCAN", "program": "dft", "energy_above_hull_meV_per_atom": 22, "magnetic_order": "none"}, "notes_on_the_results": {"notes": ["The plasma frequency is 6.98 eV along a, 5.64 along b and 5.04 along c, with a root mean square of 5.94. On their own k-mesh, these sums have 0.82 states per eV and atom at the Fermi level.", "The resistivity times λ is 5.98 × 10⁻¹⁶ Ω m² along a, 8.86 along b and 10.8 along c, with a harmonic mean of 8.05."]}, "run_times": {"this_property": ["r²SCAN single point with band energies, 21 runs (16 atoms, 180 k-points): from 12 s (bands at 55 k-points) to 76 s (bands at 333 k-points) on 16 vCPUs, summing to 17 min.", "BoltzTraP2, band interpolation and Boltzmann transport, 5 runs (16 atoms): from 5 s (16 bands, 153 irreducible k-points) to 39 s (16 bands, 2,316 irreducible k-points) on 4 vCPUs (AMD EPYC), summing to 70 s.", "BoltzTraP2, band interpolation and Boltzmann transport (16 atoms, 15 bands, 6,636 irreducible k-points): 2.7 min on 32 vCPUs (Intel Xeon).", "Together these used 6.1 vCPU-hours."]}}